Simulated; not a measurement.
{"formula": "Mg2Si", "space_group": "Fm-3m", "property": "sound speeds, the Debye temperature, and rough estimates of the thermal conductivity", "method": {"name": "Christoffel's equation for sound, starting from the crystal as relaxed in r²SCAN+D3", "program": "dft", "run_in": "r²SCAN+D3", "by_quantity": ["Debye temperature, longitudinal speed of sound, transverse speed of sound: r²SCAN+D3, from the elastic constants"], "in_general": "The elastic constants, from strained cells in the ground state's own method, give the speeds and the Debye temperature. Cahill's model gives the conductivity of a glass, and Slack's formula a rough one for the crystal, with no scattering calculated and the anharmonicity guessed from Poisson's ratio. In our test on 51 measured crystals, with r²SCAN's elastic constants, Slack's was typically off by a factor of 2.6, either way. The ground state's own program gives the stresses. Our own scripts fit the elastic constants to them, and apply the published formulas."}, "structure": {"cell": {"a": 6.298}, "sites": [["Mg", "8c", 0.25, 0.25, 0.25], ["Si", "4a", 0, 0, 0]], "relaxed_in": "r²SCAN+D3", "starting_structure": "a measured one from the Crystallography Open Database"}, "values": {"longitudinal_sound_speed_of_a_polycrystal_in_km/s": 8.03, "shear_sound_speed_of_a_polycrystal_in_km/s": 5.1, "Debye_mean_of_the_sound_speeds_in_km/s": 5.61, "highest_sound_speed_in_any_direction_in_km/s": 8.05, "lowest_sound_speed_in_any_direction_in_km/s": 5.09, "acoustic_impedance_of_a_polycrystal_in_MRayl": 16.4, "Debye_temperature_from_the_elastic_constants_in_K": 607, "least_lattice_thermal_conductivity_at_300_K_by_Cahill's_model_in_W/(m_K)": 1.09, "lattice_thermal_conductivity_at_300_K_by_Slack's_formula_in_W/(m_K)": 64.5}, "notes_on_the_results": {"notes": ["Sound, from the elastic constants by the DFT code's r²SCAN+D3: in a polycrystal 8.03 km/s lengthwise and 5.10 in shear, from a bulk modulus of 60.5 GPa, a shear modulus of 53.1 GPa and a density of 2.04 g/cm³. Its acoustic impedance is 16.4 MRayl.", "The three waves' speeds in km/s are 8.05, 5.09 and 5.09 along a. Over all directions they range from 5.09 to 8.05.", "Debye temperature: 607 K, from a mean speed of 5.61 km/s, which is over the single crystal's directions and weights the slowest waves most.", "Cahill's model gives 1.09 W/(m K) at 300 K for the conductivity that its lattice would have as a glass, which is roughly the least that it could have.", "Slack's formula gives 64 W/(m K) at 300 K, for 3 atoms in the primitive cell and a Grüneisen parameter of 1.15, which is only guessed from Poisson's ratio, 0.16. No scattering of phonons was calculated."]}, "run_times": {"this_calculation": ["r²SCAN+D3 relaxation in a fixed cell for the elastic constants, 2 runs (3 atoms, 9×9×9 k-mesh, 3 steps): 24 to 26 s each on 4 vCPUs (Intel Xeon)."]}}